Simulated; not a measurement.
{"formula": "VCrNiIr", "space_group": "Pmmm", "property": "orbital make-up of the electronic states", "method": {"name": "r²SCAN, with Löwdin's projections of the states", "program": "our DFT code", "known_error": "In our tests on 61 crystals, our DFT code and VASP agreed within 0.05 eV on a centre and 1 point on a share nine times in ten, but another choice of orbitals often changes a share by 10 to 60% of itself, and typically moves a centre by 0.1 eV, or by 0.3 for an early metal's d and 0.7 for a metal's p."}, "notes": ["Our DFT code projects the states on free atoms' orbitals, made orthogonal by Löwdin's method, and our own script averages over energy, so counts and shares are approximate.", "A shell's centre is the mean energy of the middle 80% of its filled states, over all its element's atoms, and its marks are the means around their 10% and 90% points. Its count includes its share of the bonds, so a formally empty shell has one too.", "Energies are from the Fermi level, and states are counted down to −12 eV, or −17 for V 3d and Cr 3d. A shell may have gaps between its marks, so its centre is a mean and needn't be a level. Weight in a distant band can pull a mark far out, and the centre too.", "Densities of states are of both spins, and are converged to about 5%, except beside narrow peaks and in dips. Those at the Fermi level are averaged over about 0.1 eV, so beside a steep edge they take in its tail.", "The rest of the states lies in shells that aren't named, such as most elements' outer s, or in no orbital, as between the atoms. Most metals' empty p shells aren't projected on, so their neighbours' counts and shares take in part of that weight.", "These states are calculated without spin–orbit coupling, which would split Ir 5d.", "The remaining notes are on the crystal's structure and ground state.", "r²SCAN puts the magnetic metals Cr, Fe and Co too low in energy beside many of their compounds, so one that has been made can seem unstable, most of all where that element is among its competing phases.", "r²SCAN can give a metal moments that are too large, or that the real one lacks, and can choose the wrong order."], "structure": {"cell": {"a": 3.636, "b": 3.749, "c": 3.699}, "sites": [["V", "1a", 0, 0, 0], ["Cr", "1f", 0.5, 0.5, 0], ["Ni", "1g", 0, 0.5, 0.5], ["Ir", "1d", 0.5, 0, 0.5]], "relaxed_in": "r²SCAN", "starting_structure": "a calculated one from the Alexandria database"}, "values": {"filled_shells": {"V 3d": {"electrons_per_atom": 3.9, "centre_eV": -2.12, "lower_mark_eV": -4.8, "upper_mark_eV": -0.4}, "Cr 3d": {"electrons_per_atom": 5.1, "centre_eV": -2.06, "lower_mark_eV": -4.7, "upper_mark_eV": -0.4}, "Ni 3d": {"electrons_per_atom": 8.8, "centre_eV": -2.21, "lower_mark_eV": -4.1, "upper_mark_eV": -0.9}, "Ir 5d": {"electrons_per_atom": 8.0, "centre_eV": -3.59, "lower_mark_eV": -5.2, "upper_mark_eV": -1.1}}, "states_at_the_fermi_level_per_eV_per_atom": 0.79, "mean_states_per_eV_per_atom_in_ranges_from_the_fermi_level": {"−1.5 to 0 eV": 1.29, "−0.3 to 0 eV": 0.9, "0 to 0.3 eV": 0.68, "0 to 1.5 eV": 0.77}, "shares_at_the_fermi_level_percent": {"V 3d": 32, "Cr 3d": 28, "Ir 5d": 15, "Ni 3d": 13, "the rest": 12}, "states_at_the_fermi_level_per_eV_per_atom_of_its_element": {"V 3d": 1.0, "Cr 3d": 0.89, "Ni 3d": 0.4, "Ir 5d": 0.48}}, "ground_state": {"method": "r²SCAN", "program": "our DFT code", "energy_above_hull_meV_per_atom": 57, "magnetic_order": "ferrimagnetic"}, "notes_on_the_results": {"notes": ["Within 1.5 eV of the Fermi level the density of states, per eV and atom and averaged over about 0.1 eV, is highest (1.66) at the lower end of that range. Within 1.5 eV of the Fermi level it is lowest (0.61) at +1.00 eV."]}, "run_times": {"this_property": ["Our DFT code, r²SCAN single point with density of states (4 atoms, 10×10×10 k-mesh, 18×18×18 k-mesh for the density of states, spin-polarised): 42 s on 16 vCPUs (AMD EPYC)."]}}